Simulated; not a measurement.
{"material": "NbC on β-Ga₂O₃(001)", "family": "contacts to zinc oxide and gallium oxide", "design": {"semiconductor": "beta-Ga2O3", "face": "(001)", "contact": "NbC"}, "name": "NbC on β-Ga₂O₃(001)", "semiconductor": "beta-Ga2O3", "semiconductor_face": "(001)", "contact": "NbC", "contact_structure": "rock salt", "contact_space_group": "Fm-3m", "spin": "none, so any magnetic order is left out", "terminating_element": null, "segregated_element": null, "method": "Periodic cells of alternating semiconductor and contact, each with two interfaces and its own orientation of the contact, which takes the strain. The learned potential PET-MAD chose each cell's endings and arrangement. The DFT code then relaxed all but the semiconductor's middle in r²SCAN (PAW, 480 eV). A barrier joins r²SCAN's Fermi level to the bulk's HSE06 band edges through the electrostatic potential in that middle. It and the interface energy are means of the cell's two interfaces. The interface energy is against the bulk semiconductor and the strained contact, whose strain energy is the learned potential's, at the chemical potentials given, which are in the middle of any range that is left free, and against the pure element for any added atoms. That with no reservoir has each cell at the potentials that favour it least, of those that the two crystals allow. A relaxation has settled once its forces are under 0.12 eV/Å and the next step promises under 0.03 eV, or once they are under 0.35 eV/Å and two steps have gained under 0.03 eV.", "check_against_measurements": {"summary": "This method failed its comparison with measurements on such contacts. Against published electron barriers of 28 contacts on ZnO and β-Ga₂O₃, it was 0.57 eV off (root mean square), and 0.28 eV too low on average. The difference between two contacts was 0.75 eV off, which is worse than the 0.25 eV of predicting none, as it makes barriers vary with the metal far more than measured ones do. Compounds and interface energies are unchecked. That comparison came before the search was made to favour stoichiometric faces, and a rerun of most of its cases was still worse than predicting none. The calculated gaps of ZnO and β-Ga₂O₃ are only 2.50 and 4.19 eV, against a measured 3.35 (as quoted in Allen's thesis, University of Canterbury, 2008) and 4.88 (as quoted by Mock et al., Physical Review B 96, 245205, 2017), so hole barriers are probably too low. So these values are this method's, and aren't known to be a real contact's.", "properties": {}}, "notes": ["with one cell, the barrier is that of the arrangement found, and another search could give a different one", "every interface is clean and at 0 K; the search lets the outer 3 to 4 Å of each crystal mix, which for a reactive metal can take up most or all of the contact, as that may be only 11 Å thick", "the search is short and can miss the lowest arrangement, and the barriers have no image lowering or band bending", "the k-mesh is shifted to leave out the zone's centre, so states at a band's very edge aren't sampled; a negative barrier means that the Fermi level lies in the band, and its size is rough", "in choosing the cells, any more or less O than a stoichiometric face has was priced at whichever end of the semiconductor's range of chemical potentials favours it least"], "caution": "Some of these results are doubtful; see the notes after them.", "electron_barrier_eV": 0.15, "hole_barrier_eV": 4.03, "hse06_band_gap_eV": 4.19, "interface_energy_J_per_m2": 1.42, "interface_energy_with_no_reservoir_J_per_m2": 2.04, "values_are": "means over the cells", "cells_without_a_result": 0, "barrier_standard_error_eV": 0.28, "barrier_standard_error_is": "from the difference between a cell's two interfaces", "chemical_potentials_against_the_elements_eV": {"Ga": -2.61, "O": -1.74, "Nb": -0.69, "C": -0.69}, "cells": [{"contact_face": "(110)", "contact_strains_percent": [1.7, -3.3], "area_angstrom2": 55.9, "formula": "C27Ga49Nb32O74", "electron_barrier_eV": 0.15, "hole_barrier_eV": 4.03, "interface_energy_J_per_m2": 1.42, "rough_electron_barriers_at_the_semiconductors_upper_and_lower_faces_from_the_field_in_its_middle_eV": [-0.13, 0.44], "k_mesh": [4, 4, 1], "largest_force_eV_per_angstrom": 0.133, "relaxation_settled": true, "thickest_mixed_layer_angstrom": 0.4, "contact_atoms": 59, "contact_atoms_over_3.6_angstrom_from_the_semiconductors": 32, "structure_from_the_learned_potential": {"lattice_angstrom": [[4.557, 6.128, 0.0], [-4.557, 6.128, 0.0], [-2.221, -1.803, 35.986]], "species": ["C", "C", "C", "C", "Nb", "Nb", "Nb", "Nb", "Nb", "Nb", "Nb", "Nb", "C", "C", "C", "C", "O", "Nb", "C", "Nb", "Nb", "Nb", "C", "Ga", "O", "O", "O", "O", "Ga", "Ga", "O", "O", "Ga", "O", "Ga", "Ga", "Ga", "O", "O", "O", "O", "O", "O", "Ga", "Ga", "Ga", "O", "O", "O", "Ga", "Ga", "Ga", "O", "O", "O", "O", "O", "O", "Ga", "Ga", "Ga", "O", "O", "O", "Ga", "Ga", "Ga", "O", "O", "O", "O", "O", "O", "Ga", "Ga", "Ga", "O", "O", "O", "Ga", "Ga", "Ga", "O", "O", "O", "O", "O", "O", "Ga", "Ga", "Ga", "O", "O", "O", "Ga", "Ga", "Ga", "O", "O", "O", "O", "O", "O", "Ga", "Ga", "Ga", "O", "O", "O", "Ga", "Ga", "Ga", "O", "O", "O", "O", "O", "O", "Ga", "Ga", "Ga", "O", "O", "O", "Ga", "Ga", "Ga", "O", "O", "O", "O", "O", "O", "Ga", "Ga", "Ga", "O", "O", "Ga", "Ga", "O", "O", "O", "Ga", "C", "Nb", "Nb", "Nb", "Nb", "O", "C", "C", "Nb", "C", "C", "Nb", "Nb", "Nb", "Nb", "Nb", "Nb", "Nb", "C", "C", "C", "C", "Nb", "Nb", "Nb", "Nb", "C", "C", "C", "C", "Nb", "Nb", "Nb", "Nb", "C", "C", "C", "C"], "cartesian_positions_angstrom": [[-0.018, 4.752, -15.812], [-0.012, 10.84, -15.797], [-0.03, 7.777, -15.786], [-0.031, 1.677, -15.789], [2.232, 7.82, -15.734], [2.275, 4.742, -15.702], [-2.298, 7.801, -15.675], [-2.303, 4.748, -15.685], [-0.066, 3.187, -14.318], [-0.032, 6.293, -14.239], [0.005, 0.135, -14.227], [0.018, 9.318, -14.189], [2.283, 6.294, -14.116], [2.248, 3.202, -14.093], [-2.296, 3.198, -14.08], [-2.292, 6.291, -14.038], [0.059, 7.769, -12.777], [2.562, 4.77, -12.659], [-0.098, 1.729, -12.651], [-2.523, 4.786, -12.598], [2.406, 7.723, -12.58], [-2.682, 7.834, -12.54], [0.002, 10.6, -12.358], [-0.035, 4.862, -11.846], [1.474, 3.678, -11.359], [2.869, 6.273, -10.916], [-2.855, 6.349, -10.908], [0.075, 6.138, -10.523], [0.032, 9.584, -10.497], [-1.467, 3.444, -10.272], [1.541, 8.463, -10.242], [-1.381, 8.433, -10.016], [-0.023, 0.37, -9.774], [-0.075, 2.259, -9.726], [1.561, 3.102, -9.591], [-1.444, 6.536, -9.472], [1.538, 6.594, -9.458], [0.044, 10.84, -9.072], [-1.524, 4.647, -8.807], [1.536, 4.67, -8.692], [-2.989, 6.77, -8.198], [3.019, 6.721, -8.164], [0.021, 6.752, -8.072], [-3.024, 4.836, -7.498], [3.013, 4.887, -7.372], [-0.003, 4.864, -7.345], [1.523, 9.047, -7.25], [-1.545, 9.063, -7.206], [0.035, 2.93, -7.096], [3.047, 8.081, -6.842], [-0.001, 8.116, -6.804], [-3.029, 8.014, -6.778], [-1.545, 5.208, -6.269], [0.019, 11.294, -6.325], [1.519, 5.265, -6.224], [3.039, 7.622, -5.066], [-0.006, 7.647, -5.048], [-3.033, 7.576, -5.028], [-1.519, 4.751, -4.484], [0.0, 10.878, -4.484], [1.519, 4.751, -4.484], [-1.519, 9.885, -4.196], [0.0, 3.757, -4.196], [1.519, 9.885, -4.196], [-1.519, 7.976, -3.866], [0.0, 1.848, -3.866], [1.519, 7.976, -3.866], [-1.519, 6.085, -3.178], [0.0, 12.213, -3.178], [1.519, 6.085, -3.178], [3.038, 8.141, -2.462], [0.0, 8.141, -2.462], [-3.038, 8.141, -2.462], [3.038, 6.251, -1.775], [0.0, 6.251, -1.775], [-3.038, 6.251, -1.775], [3.038, 4.341, -1.445], [0.0, 4.341, -1.445], [-3.038, 4.341, -1.445], [-1.519, 3.348, -1.156], [0.0, 9.476, -1.156], [1.519, 3.348, -1.156], [-1.519, 6.604, -0.616], [0.0, 0.476, -0.616], [1.519, 6.604, -0.616], [-1.519, 2.88, 0.616], [0.0, 9.008, 0.616], [1.519, 2.88, 0.616], [-1.519, 6.136, 1.156], [0.0, 0.008, 1.156], [1.519, 6.136, 1.156], [3.038, 5.143, 1.445], [0.0, 5.143, 1.445], [-3.038, 5.143, 1.445], [-1.519, 9.361, 1.775], [0.0, 3.233, 1.775], [1.519, 9.361, 1.775], [-1.519, 7.471, 2.462], [0.0, 1.343, 2.462], [1.519, 7.471, 2.462], [-1.519, 3.399, 3.178], [0.0, 9.527, 3.178], [1.519, 3.399, 3.178], [3.038, 7.636, 3.866], [0.0, 7.636, 3.866], [-3.038, 7.636, 3.866], [3.038, 5.727, 4.196], [0.0, 5.727, 4.196], [-3.038, 5.727, 4.196], [-1.519, 4.734, 4.484], [0.0, 10.861, 4.484], [1.519, 4.734, 4.484], [-1.524, 8.023, 5.038], [-0.001, 1.838, 5.08], [1.524, 8.013, 5.044], [-1.546, 4.26, 6.268], [-0.005, 10.526, 6.326], [1.55, 4.288, 6.281], [-1.502, 7.531, 6.775], [1.5, 7.517, 6.781], [-0.0, 1.34, 6.819], [-0.006, 6.519, 7.047], [-3.009, 6.589, 7.279], [3.01, 6.598, 7.314], [-0.004, 4.634, 7.351], [-3.052, 4.666, 7.456], [3.052, 4.68, 7.489], [-1.472, 8.882, 8.087], [1.464, 8.862, 8.101], [0.002, 2.703, 8.161], [-1.502, 4.729, 8.77], [1.447, 4.724, 8.811], [-0.011, 10.943, 9.068], [1.613, 2.819, 9.307], [-1.608, 2.826, 9.311], [0.003, 9.04, 9.602], [-0.055, 7.086, 9.672], [-3.108, 7.285, 10.17], [-1.538, 5.995, 10.153], [1.33, 5.938, 10.235], [3.297, 7.424, 10.309], [-1.621, 9.264, 10.755], [1.628, 9.26, 10.755], [0.01, 12.143, 10.765], [0.038, 4.443, 12.106], [2.178, 7.592, 12.198], [-2.051, 7.593, 12.245], [-2.048, 4.464, 12.264], [2.124, 4.456, 12.276], [0.051, 7.609, 12.391], [2.307, 6.008, 13.703], [-2.242, 6.0, 13.704], [0.031, 12.142, 13.726], [2.294, 9.038, 13.754], [-2.23, 9.041, 13.761], [0.031, 2.961, 13.829], [0.034, 5.988, 13.866], [0.036, 9.03, 13.974], [-2.273, 4.48, 15.298], [2.339, 4.486, 15.305], [2.366, 7.502, 15.328], [-2.303, 7.503, 15.329], [0.031, 1.357, 15.354], [0.033, 4.421, 15.393], [0.031, 10.652, 15.385], [0.033, 7.555, 15.427], [0.044, 2.92, 17.008], [0.036, 5.997, 16.973], [0.031, 9.094, 17.028], [0.036, 12.123, 16.977], [2.309, 5.988, 16.987], [2.313, 9.059, 16.968], [-2.24, 5.989, 16.979], [-2.244, 9.058, 16.976], [-2.249, 4.457, 18.602], [-2.249, 7.52, 18.601], [2.316, 4.45, 18.611], [2.324, 7.555, 18.59], [0.037, 7.539, 18.609], [0.032, 10.605, 18.636], [0.036, 1.394, 18.638], [0.034, 4.463, 18.61]]}, "structure_relaxed_in_r2scan": {"lattice_angstrom": [[4.557, 6.128, 0.0], [-4.557, 6.128, 0.0], [-2.208, -1.709, 35.985]], "species": ["C", "C", "C", "C", "Nb", "Nb", "Nb", "Nb", "Nb", "Nb", "Nb", "Nb", "C", "C", "C", "C", "O", "Nb", "C", "Nb", "Nb", "Nb", "C", "Ga", "O", "O", "O", "O", "Ga", "Ga", "O", "O", "Ga", "O", "Ga", "Ga", "Ga", "O", "O", "O", "O", "O", "O", "Ga", "Ga", "Ga", "O", "O", "O", "Ga", "Ga", "Ga", "O", "O", "O", "O", "O", "O", "Ga", "Ga", "Ga", "O", "O", "O", "Ga", "Ga", "Ga", "O", "O", "O", "O", "O", "O", "Ga", "Ga", "Ga", "O", "O", "O", "Ga", "Ga", "Ga", "O", "O", "O", "O", "O", "O", "Ga", "Ga", "Ga", "O", "O", "O", "Ga", "Ga", "Ga", "O", "O", "O", "O", "O", "O", "Ga", "Ga", "Ga", "O", "O", "O", "Ga", "Ga", "Ga", "O", "O", "O", "O", "O", "O", "Ga", "Ga", "Ga", "O", "O", "O", "Ga", "Ga", "Ga", "O", "O", "O", "O", "O", "O", "Ga", "Ga", "Ga", "O", "O", "Ga", "Ga", "O", "O", "O", "Ga", "C", "Nb", "Nb", "Nb", "Nb", "O", "C", "C", "Nb", "C", "C", "Nb", "Nb", "Nb", "Nb", "Nb", "Nb", "Nb", "C", "C", "C", "C", "Nb", "Nb", "Nb", "Nb", "C", "C", "C", "C", "Nb", "Nb", "Nb", "Nb", "C", "C", "C", "C"], "cartesian_positions_angstrom": [[-0.042, 4.731, -15.782], [-0.04, 10.834, -15.794], [-0.05, 7.771, -15.779], [-0.053, 1.654, -15.787], [2.194, 7.785, -15.752], [2.214, 4.713, -15.723], [-2.299, 7.753, -15.692], [-2.285, 4.721, -15.728], [-0.078, 3.158, -14.32], [-0.05, 6.263, -14.225], [-0.011, 0.107, -14.236], [-0.002, 9.317, -14.225], [2.26, 6.252, -14.164], [2.235, 3.175, -14.117], [-2.316, 3.17, -14.087], [-2.305, 6.248, -14.074], [0.094, 7.766, -12.788], [2.557, 4.745, -12.694], [-0.103, 1.71, -12.668], [-2.54, 4.751, -12.633], [2.384, 7.684, -12.66], [-2.695, 7.796, -12.592], [-0.016, 10.577, -12.343], [-0.057, 4.884, -11.829], [1.42, 3.677, -11.387], [2.858, 6.273, -10.884], [-2.857, 6.39, -10.87], [0.057, 6.135, -10.497], [0.044, 9.59, -10.504], [-1.492, 3.407, -10.244], [1.52, 8.457, -10.151], [-1.378, 8.463, -9.96], [-0.031, 0.358, -9.894], [-0.072, 2.241, -9.693], [1.55, 3.114, -9.639], [-1.453, 6.566, -9.457], [1.538, 6.611, -9.459], [0.039, 10.879, -9.051], [-1.512, 4.65, -8.78], [1.533, 4.655, -8.68], [-2.945, 6.776, -8.139], [2.977, 6.735, -8.121], [0.021, 6.757, -8.048], [-3.03, 4.875, -7.502], [3.02, 4.911, -7.391], [-0.006, 4.873, -7.357], [1.52, 9.086, -7.179], [-1.533, 9.094, -7.132], [0.029, 2.941, -7.043], [3.041, 8.092, -6.84], [0.002, 8.127, -6.804], [-3.022, 8.04, -6.775], [-1.539, 5.215, -6.246], [0.016, 11.32, -6.3], [1.517, 5.259, -6.212], [3.037, 7.639, -5.043], [-0.003, 7.657, -5.028], [-3.033, 7.599, -5.008], [-1.519, 4.751, -4.484], [0.0, 10.878, -4.484], [1.519, 4.751, -4.484], [-1.519, 9.885, -4.196], [0.0, 3.757, -4.196], [1.519, 9.885, -4.196], [-1.519, 7.976, -3.866], [0.0, 1.848, -3.866], [1.519, 7.976, -3.866], [-1.519, 6.085, -3.178], [0.0, 12.213, -3.178], [1.519, 6.085, -3.178], [3.038, 8.141, -2.462], [0.0, 8.141, -2.462], [-3.038, 8.141, -2.462], [3.038, 6.251, -1.775], [0.0, 6.251, -1.775], [-3.038, 6.251, -1.775], [3.038, 4.341, -1.445], [0.0, 4.341, -1.445], [-3.038, 4.341, -1.445], [-1.519, 3.348, -1.156], [0.0, 9.476, -1.156], [1.519, 3.348, -1.156], [-1.519, 6.604, -0.616], [0.0, 0.476, -0.616], [1.519, 6.604, -0.616], [-1.519, 2.88, 0.616], [0.0, 9.008, 0.616], [1.519, 2.88, 0.616], [-1.519, 6.136, 1.156], [0.0, 0.008, 1.156], [1.519, 6.136, 1.156], [3.038, 5.143, 1.445], [0.0, 5.143, 1.445], [-3.038, 5.143, 1.445], [-1.519, 9.361, 1.775], [0.0, 3.233, 1.775], [1.519, 9.361, 1.775], [-1.519, 7.471, 2.462], [0.0, 1.343, 2.462], [1.519, 7.471, 2.462], [-1.519, 3.399, 3.178], [0.0, 9.527, 3.178], [1.519, 3.399, 3.178], [3.038, 7.636, 3.866], [0.0, 7.636, 3.866], [-3.038, 7.636, 3.866], [3.038, 5.727, 4.196], [0.0, 5.727, 4.196], [-3.038, 5.727, 4.196], [-1.519, 4.734, 4.484], [0.0, 10.861, 4.484], [1.519, 4.734, 4.484], [-1.524, 7.988, 5.016], [-0.0, 1.837, 5.057], [1.524, 7.986, 5.019], [-1.542, 4.273, 6.259], [0.002, 10.423, 6.252], [1.544, 4.278, 6.261], [-1.513, 7.499, 6.774], [1.515, 7.499, 6.778], [0.0, 1.365, 6.832], [0.001, 6.512, 7.02], [-3.03, 6.555, 7.203], [3.032, 6.555, 7.211], [0.0, 4.631, 7.372], [-3.093, 4.633, 7.472], [3.096, 4.634, 7.473], [-1.522, 8.829, 8.062], [1.528, 8.826, 8.071], [-0.0, 2.714, 8.169], [-1.49, 4.764, 8.784], [1.484, 4.76, 8.79], [0.004, 10.858, 8.841], [1.632, 2.877, 9.32], [-1.623, 2.884, 9.328], [0.004, 9.101, 9.638], [-0.003, 7.144, 9.701], [-3.126, 7.372, 10.214], [-1.482, 6.047, 10.197], [1.444, 6.026, 10.218], [3.165, 7.408, 10.258], [-1.599, 9.322, 10.754], [1.602, 9.328, 10.756], [0.016, 12.448, 11.076], [0.014, 4.526, 12.152], [2.187, 7.712, 12.292], [-2.169, 7.703, 12.305], [-2.066, 4.508, 12.311], [2.101, 4.507, 12.314], [0.024, 7.65, 12.445], [2.266, 6.08, 13.735], [-2.224, 6.078, 13.74], [0.022, 12.265, 13.798], [2.282, 9.121, 13.818], [-2.237, 9.122, 13.815], [0.022, 3.023, 13.852], [0.02, 6.042, 13.908], [0.021, 9.116, 13.977], [-2.283, 4.523, 15.379], [2.328, 4.523, 15.357], [2.322, 7.585, 15.372], [-2.284, 7.588, 15.367], [0.02, 1.46, 15.396], [0.022, 4.507, 15.418], [0.019, 10.71, 15.394], [0.022, 7.627, 15.445], [0.034, 3.023, 16.996], [0.036, 6.091, 16.998], [0.023, 9.147, 17.033], [0.02, 12.195, 17.004], [2.304, 6.067, 16.998], [2.3, 9.142, 16.994], [-2.253, 6.073, 17.01], [-2.253, 9.14, 17.004], [-2.27, 4.518, 18.639], [-2.272, 7.621, 18.616], [2.299, 4.543, 18.638], [2.314, 7.639, 18.607], [0.022, 7.604, 18.622], [0.03, 10.676, 18.614], [0.03, 1.465, 18.636], [0.016, 4.545, 18.596]]}}], "notes_on_the_results": {"notes": ["at electron barriers under 0.31 eV the Fermi level is inside r²SCAN's own conduction band, whose electrons may hold the barrier up", "the search could add or remove atoms at the chemical potentials given, as if from a reservoir, and the interface energy includes what that gained; had the two crystals been their only source, with pure elements left over, the same cells would give 2.04 J/m², or less if those elements reacted in turn", "the valence edge is the highest level on the k-mesh, without spin–orbit coupling, so the gap and the hole barrier may be a little over this method's converged values"]}, "run_times": ["structure search with the learned potential PET-MAD, 3 runs (181 to 249 atoms): 1,073 to 1,168 s each on 16 vCPUs (AMD EPYC).", "r²SCAN relaxation (182 atoms): 305 s on 16 vCPUs (AMD EPYC).", "r²SCAN single point (182 atoms): 814 s on 16 vCPUs (AMD EPYC)."]}